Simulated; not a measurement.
{"series": "Ru in silicides, on a metal's site", "what_changes": "the host", "about": "These values are gathered from the members' own records, and the series may have further members that aren't given here. A pair of members is compared in the methods that have both. The methods disagree on it if two put it in opposite orders, each by more than any stated margin, and it's otherwise too close to tell if one is within that margin. Signs are counted likewise. A percentage is null where the mean size is within the margin. Agreement between methods doesn't show that they're right.", "quantities": [{"quantity": "the solution energy from the guest's element, with the replaced atom going to its own pure element, in eV", "methods_and_checks": [{"for": ["C49 TiSi₂ (Ti site)", "TiSi (Ti site)", "TiSi₂ (Ti site)", "Ti₅Si₃ (Ti site)", "CoSi₂ (Co site)", "NiSi (Ni site)", "NiSi₂ (Ni site)", "Ni₂Si (Ni site)", "Ni₃Si (Ni site)", "ZrSi₂ (Zr site)", "NbSi₂ (Nb site)", "MoSi₂ (Mo site)", "Mo₃Si (Mo site)", "RhSi (Rh site)", "Pd₂Si (Pd site)", "TaSi₂ (Ta site)", "WSi₂ (W site)", "IrSi (Ir site)"], "about": "Calculated in the DFT code at 0 K, at r²SCAN's structures, which began from a learned potential's search. The other methods are single points. These solution energies haven't been checked against measurements."}, {"for": ["VSi₂ (V site)", "CoSi (Co site)"], "about": "The other methods are single points. These solution energies haven't been checked against measurements."}], "members": [{"member": "C49 TiSi₂ (Ti site)", "r²SCAN": 2.01, "PBEsol": 2.05, "RPBE": 1.8, "optB86b-vdW": 2.0}, {"member": "TiSi (Ti site)", "r²SCAN": 1.54, "PBEsol": 1.53, "RPBE": 1.41, "optB86b-vdW": 1.55}, {"member": "TiSi₂ (Ti site)", "r²SCAN": 0.4, "PBEsol": 0.4, "RPBE": 0.38, "optB86b-vdW": 0.48}, {"member": "Ti₅Si₃ (Ti site)", "r²SCAN": -0.07, "PBEsol": -0.03, "RPBE": -0.02, "optB86b-vdW": 0.04}, {"member": "VSi₂ (V site)"}, {"member": "CoSi (Co site)"}, {"member": "CoSi₂ (Co site)", "r²SCAN": 0.68, "PBEsol": 1.01, "RPBE": 0.75, "optB86b-vdW": 0.93}, {"member": "NiSi (Ni site)", "r²SCAN": -0.18, "PBEsol": 0.06, "RPBE": -0.18, "optB86b-vdW": -0.05}, {"member": "NiSi₂ (Ni site)", "r²SCAN": -0.7, "PBEsol": -0.41, "RPBE": -0.46, "optB86b-vdW": -0.39}, {"member": "Ni₂Si (Ni site)", "r²SCAN": 0.07, "PBEsol": 0.22, "RPBE": 0.05, "optB86b-vdW": 0.13}, {"member": "Ni₃Si (Ni site)", "r²SCAN": 0.83, "PBEsol": 0.99, "RPBE": 0.78, "optB86b-vdW": 0.91}, {"member": "ZrSi₂ (Zr site)", "r²SCAN": 2.62, "PBEsol": 2.73, "RPBE": 2.45, "optB86b-vdW": 2.68}, {"member": "NbSi₂ (Nb site)", "r²SCAN": 0.85, "PBEsol": 0.77, "RPBE": 0.76, "optB86b-vdW": 0.82}, {"member": "MoSi₂ (Mo site)", "note": "Its own record lists a doubt.", "r²SCAN": 0.54, "PBEsol": 0.55, "RPBE": 0.53, "optB86b-vdW": 0.56}, {"member": "Mo₃Si (Mo site)", "r²SCAN": 0.53, "PBEsol": 0.58, "RPBE": 0.5, "optB86b-vdW": 0.55}, {"member": "RhSi (Rh site)", "r²SCAN": 0.51, "PBEsol": 0.51, "RPBE": 0.49, "optB86b-vdW": 0.52}, {"member": "Pd₂Si (Pd site)", "r²SCAN": 0.78, "PBEsol": 0.96, "RPBE": 0.73, "optB86b-vdW": 0.83}, {"member": "TaSi₂ (Ta site)", "r²SCAN": 0.77, "PBEsol": 0.71, "RPBE": 0.68, "optB86b-vdW": 0.74}, {"member": "WSi₂ (W site)", "note": "Its own record lists a doubt.", "r²SCAN": 0.38, "PBEsol": 0.44, "RPBE": 0.37, "optB86b-vdW": 0.42}, {"member": "IrSi (Ir site)", "r²SCAN": 0.39, "PBEsol": 0.29, "RPBE": 0.35, "optB86b-vdW": 0.37}]}, {"quantity": "the migration barrier of the guest and a vacancy as a pair, along the easiest direction, in eV"}, {"quantity": "the activation energy at a fixed concentration of vacancies, in eV"}, {"quantity": "the binding energy of the lowest pair of the guest and a vacancy, positive where they attract, in eV"}]}